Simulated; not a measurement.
{"formula": "Cs2KYAs2", "space_group": "Ibam", "property": "spin–orbit splittings at the band edges", "method": {"name": "r²SCAN with spin–orbit coupling", "program": "dft", "known_error": "In our tests on 11 semiconductors with no atom heavier than tellurium, r²SCAN's split-off energies were typically 5% under the measured ones (in Carrier and Wei, arXiv:cond-mat/0403409), while its gaps are usually too narrow, and its spin splittings have had only one test against measurement (Sakano et al., arXiv:1205.3005)."}, "notes": ["The bands, and so the gap, were made self-consistent with spin–orbit coupling, with no atom moved.", "The crystal has an inversion, which with time reversal keeps every level twofold, so no band's spins are split.", "Coordinates of k are in the reciprocal axes of the conventional cell.", "The remaining notes are on the crystal's structure and ground state.", "The gap in r²SCAN+rVV10 is typically 20 to 30% too narrow, by our tests."], "structure": {"cell": {"a": 7.695, "b": 16.24, "c": 7.34}, "sites": [["Cs", "8j", 0.222, 0.1841, 0], ["K", "4a", 0, 0, 0.25], ["Y", "4b", 0.5, 0, 0.25], ["As", "8j", 0.2002, 0.4064, 0]], "relaxed_in": "r²SCAN+rVV10", "starting_structure": "a guess, made by putting other elements into another crystal's structure, and relaxing or resizing it with learned potentials"}, "values": {"r²SCAN_gap_without_the_coupling_eV": 1.7, "r²SCAN_gap_with_the_coupling_eV": 1.69, "valence_top_at": "zone-boundary point k = (0, 1, 0)", "conduction_bottom_at": "Γ", "valence_spin_splitting_meV": 0, "valence_spin_splitting_coefficient_α_eV_Å": 0, "conduction_spin_splitting_meV": 0, "conduction_spin_splitting_coefficient_α_eV_Å": 0}, "ground_state": {"method": "r²SCAN+rVV10", "program": "dft", "energy_above_hull_meV_per_atom": 0, "magnetic_order": "none"}, "notes_on_the_results": {"notes": ["Without the coupling, neither edge is a threefold level that lies clear of the other bands, so no split-off energy is given."]}, "run_times": {"this_property": ["r²SCAN single point, 2 runs (12 atoms): 8 s (3×3×3 k-mesh) and 14 s (75 k-points) on 4 vCPUs (AMD EPYC).", "r²SCAN single point with band energies, 2 runs (12 atoms, 3×3×3 k-mesh): 11 s (bands at 8 k-points) and 21 s (bands at 31 k-points) on 4 vCPUs (Intel Xeon).", "r²SCAN+SOC single point with band energies (12 atoms, 3×3×3 k-mesh, with a search for the band edges over many further k-points): 17 s on 16 vCPUs (AMD EPYC).", "Together these used 8.1 vCPU-minutes."]}}